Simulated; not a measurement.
{"material": "amorphous SiO₂/largely crystalline HfO₂ with an oxide layer of 75% Ba and 25% B", "family": "dipole layers between amorphous silica and largely crystalline hafnia", "design": {"dopant": "B", "codopant": "Ba", "share": 75}, "added_cations_1e14_per_cm2": {"B": 1.81, "Ba": 5.44}, "method": "Learned potentials made this structure. NEP89 quenched the two films, and PET-MAD relaxed them, and then, with every mass set to 25 u, melted the middle of the stack at 5000 K, held it at 3200 K for 4.5 ps, cooled it to 1400 K in 9 ps and then to 100 K, and relaxed it. r²SCAN at 500 eV (PAW, Γ point, dipole correction) then relaxed it for up to 12 steps, towards 0.12 eV/Å. Atoms tagged 0 stayed where the potentials put them, and those tagged 2 moved as one body. The undoped stacks' and crystalline oxides' values were calculated beforehand in the DFT code, with the same PAW files. A threshold shift is the vacuum step of a blank, which is the same stack with a layer of HfO₂, less this stack's.", "check_against_measurements": "This method missed its check: for six elements, differences between mean shifts were 0.32 V off, where 0.25 was allowed and predicting no change gives 0.44. That supports a large change's direction, and not its size. The other quantities are unchecked. No measured shift was compared for B. No measured shift was compared for Ba.", "limits": "There is no silicon channel, gate metal or fixed charge, and the layer was put at the interface by hand. The potentials have no explicit long-range electrostatics. PET-MAD's energies favour large dipoles more than r²SCAN's do, so it probably exaggerates differences between layers. The slab's free faces can set its gap. The melt's height is fixed by an assumed volume for each oxide, which the added thickness mostly repeats.", "note": "This is one small glass. Its step scatters from glass to glass by 0.6 to 1.2 V, depending on the layer, so only the mean of many is a prediction. A state's shares are as the DFT code divides it among the atoms, and another division would give other shares.", "zero_of_the_shifts": "The blank only adds HfO₂ to HfO₂, which should shift nothing, yet its vacuum step lies 0.26 ± 0.05 V from that of the stack with no layer, for an unknown cause. So the zero of these shifts is unsure by about that much, and those from the blank were mostly more negative than the measured ones.", "threshold_shift_of_all_cells_V": {"mean": -1.201, "standard_error": 0.093, "cells": 127, "mean_from_the_stack_with_no_layer": -0.94}, "r2SCAN": {"vacuum_step_hafnia_less_silica_eV": -1.063, "slab_gap_eV": 4.25, "highest_filled_state_shares": {"O": 0.92, "Si": 0.0, "Hf": 0.04, "Ba": 0.05, "B": 0.0}, "lowest_empty_state_shares": {"O": 0.41, "Si": 0.0, "Hf": 0.57, "Ba": 0.01, "B": 0.0}, "threshold_shift_V": 0.065, "largest_force_left_eV_per_angstrom": 0.071, "dopants": {"B": {"effective_coordination_number": 2.45, "oxygen_bond_angstrom": 1.316, "share_of_its_oxygens_on_Si": 0.0, "share_of_its_oxygens_on_Hf": 0.4}, "Ba": {"effective_coordination_number": 5.88, "oxygen_bond_angstrom": 2.714, "share_of_its_oxygens_on_Si": 0.22, "share_of_its_oxygens_on_Hf": 0.75}}, "Si_O_Si_bridges": 47, "oxygens_on_one_Si": 3, "O_O_bonds": 0}, "structure_from_the_learned_potentials": {"cell_angstrom": [10.5, 10.5, 30.0], "elements": "O O Si Si Si Si O Si O O O Si O O O O O O O O Si Si Si Si O O O O O O O Si O O O O O O Si O Si O O O Si Si Si Si O O Si Si Si O O O Si O O O O O O Si Si Si O O O O O O Hf O O O Hf O Hf O O Hf Hf O Hf O O O O Hf O Hf Hf O O O O O O O O O O O O O O O O Hf O O Hf Hf O Hf O O O O Hf Hf Hf O Hf Hf Hf Hf O O O O O O Hf O O O O Hf Hf O O Hf Ba O Ba B O Ba O O O O O O Ba O B Ba Ba", "tags": "01000011111001110101001001000010001001101101101111101111101100010011000011211122222122212221112211222121211111121222211212121221121122211211212111111111111111111", "positions_angstrom": [[1.488, 1.186, 7.21], [3.733, 1.632, 9.886], [5.208, 3.607, 6.554], [2.001, 6.512, 8.775], [0.108, 1.765, 7.905], [2.524, 10.424, 6.984], [0.156, 3.514, 11.461], [8.118, 1.021, 11.998], [3.781, 3.59, 11.576], [4.303, 1.223, 12.468], [7.414, 2.418, 12.384], [10.142, 4.735, 8.205], [2.964, 9.984, 8.503], [8.887, 8.902, 11.155], [4.066, 9.781, 10.798], [7.41, 0.46, 10.647], [0.076, 7.246, 5.411], [5.777, 4.533, 12.611], [6.92, 10.474, 6.423], [5.291, 9.238, 12.982], [5.449, 0.636, 6.757], [6.545, 5.991, 6.696], [4.383, 5.155, 11.784], [3.738, 6.014, 6.419], [5.057, 3.62, 8.171], [6.656, 3.833, 10.221], [7.717, 6.801, 5.94], [5.443, 2.107, 6.078], [2.614, 6.814, 5.587], [1.752, 9.341, 6.053], [2.155, 7.101, 10.248], [5.653, 4.68, 9.234], [9.348, 0.839, 7.396], [1.266, 7.563, 7.779], [6.417, 8.433, 10.657], [9.539, 5.99, 7.384], [3.376, 6.123, 8.004], [1.658, 7.722, 12.813], [9.746, 4.771, 11.081], [9.103, 8.836, 6.526], [4.044, 10.122, 12.443], [0.252, 1.711, 9.506], [10.342, 3.314, 7.424], [9.735, 1.154, 11.85], [7.004, 3.886, 11.799], [9.23, 7.217, 6.34], [3.418, 2.09, 11.403], [5.961, 7.973, 12.186], [4.661, 5.468, 10.204], [9.241, 4.629, 9.554], [0.403, 1.974, 11.093], [4.172, 0.146, 9.382], [1.708, 6.594, 11.723], [8.386, 4.792, 11.998], [0.151, 6.017, 11.589], [9.798, 8.529, 13.667], [8.551, 8.88, 12.773], [7.96, 9.428, 8.62], [1.856, 1.623, 11.67], [8.257, 3.377, 15.159], [6.523, 4.466, 6.128], [3.907, 4.44, 5.991], [3.986, 0.092, 6.237], [7.652, 9.402, 10.192], [1.427, 7.761, 6.162], [8.323, 10.082, 7.194], [4.938, 6.764, 12.339], [2.833, 5.576, 12.288], [5.176, 6.732, 6.229], [1.083, 5.178, 8.815], [6.45, 5.825, 8.347], [5.37, 0.556, 8.376], [0.643, 6.073, 19.996], [6.39, 1.759, 15.49], [7.558, 4.2, 22.767], [7.551, 4.035, 19.528], [1.149, 9.032, 14.257], [9.82, 9.319, 18.563], [7.559, 7.98, 24.146], [0.563, 6.734, 22.564], [4.058, 4.205, 22.776], [5.809, 5.316, 23.05], [4.056, 7.983, 24.152], [6.867, 5.929, 18.083], [5.809, 0.072, 23.058], [0.558, 4.204, 22.776], [9.308, 1.434, 24.539], [8.703, 7.535, 16.297], [2.307, 1.439, 24.546], [4.058, 2.735, 24.17], [5.808, 1.436, 24.536], [0.521, 9.794, 20.175], [7.438, 5.935, 20.048], [5.372, 2.668, 20.319], [2.308, 9.132, 24.583], [2.308, 3.884, 24.589], [2.868, 9.9, 13.562], [3.049, 4.026, 16.247], [9.305, 3.88, 24.588], [0.561, 9.458, 22.766], [4.051, 1.486, 22.583], [7.822, 1.34, 19.059], [2.307, 6.689, 24.529], [3.792, 1.842, 18.14], [7.557, 1.482, 22.581], [2.723, 2.666, 20.372], [2.352, 0.021, 20.942], [4.154, 9.868, 18.872], [5.309, 7.776, 16.286], [6.946, 7.748, 17.285], [0.438, 9.893, 15.95], [4.046, 6.734, 22.566], [7.551, 9.895, 19.642], [0.56, 7.982, 24.151], [5.81, 9.128, 24.578], [2.308, 0.078, 23.064], [7.558, 9.454, 22.76], [9.3, 2.906, 21.16], [7.066, 7.926, 19.573], [4.057, 9.459, 22.766], [7.46, 2.428, 20.622], [0.558, 2.735, 24.171], [4.056, 0.919, 20.031], [9.31, 6.684, 24.518], [0.611, 2.578, 20.648], [9.308, 5.315, 23.05], [2.308, 5.322, 23.055], [4.05, 4.196, 20.552], [5.979, 0.106, 20.813], [5.811, 3.881, 24.589], [3.752, 4.691, 18.689], [1.328, 7.549, 15.562], [5.806, 6.687, 24.517], [0.56, 1.486, 22.583], [7.558, 2.733, 24.167], [2.394, 5.416, 20.971], [9.213, 10.224, 20.954], [9.307, 9.125, 24.576], [1.077, 2.873, 16.542], [10.424, 8.121, 17.033], [9.31, 0.072, 23.059], [1.25, 4.522, 14.731], [7.557, 6.728, 22.562], [2.403, 3.256, 18.085], [4.661, 10.33, 16.417], [0.327, 6.507, 18.103], [3.992, 7.803, 20.19], [7.313, 2.542, 15.147], [5.664, 5.468, 20.932], [5.933, 3.617, 17.58], [0.819, 4.059, 19.28], [1.344, 7.992, 20.071], [9.332, 5.81, 20.794], [7.972, 10.379, 13.151], [0.585, 1.189, 19.271], [7.388, 7.748, 12.992], [9.594, 5.691, 14.44], [7.051, 9.73, 17.686], [1.75, 3.794, 15.715], [9.582, 1.252, 17.04], [3.474, 6.273, 14.899]]}, "structure_after_r2SCAN": {"cell_angstrom": [10.5, 10.5, 30.0], "elements": "O O Si Si Si Si O Si O O O Si O O O O O O O O Si Si Si Si O O O O O O O Si O O O O O O Si O Si O O O Si Si Si Si O O Si Si Si O O O Si O O O O O O Si Si Si O O O O O O Hf O O O Hf O Hf O O Hf Hf O Hf O O O O Hf O Hf Hf O O O O O O O O O O O O O O O O Hf O O Hf Hf O Hf O O O O Hf Hf Hf O Hf Hf Hf Hf O O O O O O Hf O O O O Hf Hf O O Hf Ba O Ba B O Ba O O O O O O Ba O B Ba Ba", "tags": "01000011111001110101001001000010001001101101101111101111101100010011000011211122222122212221112211222121211111121222211212121221121122211211212111111111111111111", "positions_angstrom": [[1.488, 1.186, 7.21], [3.719, 1.636, 9.867], [5.208, 3.607, 6.554], [2.001, 6.512, 8.775], [0.108, 1.765, 7.905], [2.524, 10.424, 6.984], [0.159, 3.531, 11.462], [8.144, 1.053, 11.988], [3.724, 3.632, 11.562], [4.392, 1.273, 12.399], [7.471, 2.462, 12.377], [10.142, 4.735, 8.205], [2.964, 9.984, 8.503], [8.918, 8.95, 11.134], [4.112, 9.786, 10.786], [7.426, 0.493, 10.638], [0.076, 7.246, 5.411], [5.774, 4.513, 12.592], [6.92, 10.474, 6.423], [5.361, 9.263, 12.95], [5.449, 0.636, 6.757], [6.545, 5.991, 6.696], [4.392, 5.171, 11.786], [3.738, 6.014, 6.419], [5.057, 3.62, 8.171], [6.673, 3.838, 10.209], [7.717, 6.801, 5.94], [5.443, 2.107, 6.078], [2.614, 6.814, 5.587], [1.752, 9.341, 6.053], [2.152, 7.112, 10.243], [5.653, 4.68, 9.234], [9.348, 0.839, 7.396], [1.266, 7.563, 7.779], [6.455, 8.446, 10.636], [9.539, 5.99, 7.384], [3.376, 6.123, 8.004], [1.711, 7.836, 12.788], [9.77, 4.81, 11.1], [9.103, 8.836, 6.526], [4.139, 10.171, 12.409], [0.265, 1.722, 9.505], [10.342, 3.314, 7.424], [9.765, 1.158, 11.848], [7.028, 3.92, 11.784], [9.23, 7.217, 6.34], [3.43, 2.119, 11.38], [6.022, 7.99, 12.162], [4.672, 5.476, 10.204], [9.261, 4.655, 9.57], [0.422, 1.995, 11.09], [4.172, 0.146, 9.382], [1.733, 6.653, 11.747], [8.39, 4.848, 11.991], [0.18, 6.049, 11.623], [9.861, 8.581, 13.601], [8.592, 8.929, 12.75], [7.96, 9.428, 8.62], [1.874, 1.633, 11.674], [8.252, 3.619, 15.098], [6.523, 4.466, 6.128], [3.907, 4.44, 5.991], [3.986, 0.092, 6.237], [7.674, 9.434, 10.186], [1.427, 7.761, 6.162], [8.323, 10.082, 7.194], [5.021, 6.774, 12.324], [2.884, 5.666, 12.308], [5.176, 6.732, 6.229], [1.083, 5.178, 8.815], [6.45, 5.825, 8.347], [5.37, 0.556, 8.376], [0.821, 6.588, 19.878], [6.221, 2.188, 15.238], [7.783, 4.728, 22.614], [7.752, 4.529, 19.392], [1.181, 9.282, 14.14], [9.936, 9.875, 18.43], [7.784, 8.509, 23.993], [0.788, 7.262, 22.411], [4.283, 4.734, 22.623], [6.034, 5.844, 22.897], [4.282, 8.512, 23.999], [7.068, 6.404, 17.923], [6.034, 0.6, 22.906], [0.784, 4.733, 22.623], [9.533, 1.963, 24.386], [8.767, 8.004, 16.166], [2.532, 1.968, 24.393], [4.283, 3.264, 24.017], [6.034, 1.965, 24.383], [0.741, 10.334, 20.01], [7.653, 6.43, 19.876], [5.582, 3.198, 20.151], [2.534, 9.66, 24.43], [2.533, 4.412, 24.436], [2.982, 9.999, 13.541], [3.155, 4.518, 16.114], [9.53, 4.408, 24.435], [0.786, 9.987, 22.613], [4.276, 2.014, 22.43], [8.013, 1.844, 18.869], [2.532, 7.217, 24.376], [3.974, 2.331, 18.004], [7.782, 2.01, 22.428], [2.934, 3.194, 20.237], [2.558, 0.549, 20.796], [4.347, 10.376, 18.764], [5.36, 8.246, 16.22], [7.026, 8.246, 17.166], [0.382, 10.303, 15.68], [4.271, 7.263, 22.413], [7.797, 10.389, 19.44], [0.785, 8.51, 23.998], [6.036, 9.656, 24.425], [2.534, 0.606, 22.911], [7.784, 9.983, 22.607], [9.5, 3.408, 20.999], [7.199, 8.433, 19.413], [4.282, 9.987, 22.613], [7.664, 2.901, 20.46], [0.783, 3.263, 24.018], [4.276, 1.444, 19.899], [9.535, 7.213, 24.365], [0.811, 3.091, 20.51], [9.533, 5.844, 22.897], [2.533, 5.85, 22.902], [4.261, 4.725, 20.401], [6.23, 0.654, 20.653], [6.036, 4.41, 24.436], [3.955, 5.17, 18.529], [1.457, 7.997, 15.585], [6.032, 7.216, 24.364], [0.785, 2.015, 22.43], [7.783, 3.261, 24.014], [2.621, 5.965, 20.816], [9.448, 10.772, 20.803], [9.532, 9.653, 24.423], [1.213, 3.34, 16.447], [10.459, 8.598, 16.924], [9.535, 0.6, 22.906], [1.302, 4.992, 14.646], [7.782, 7.256, 22.409], [2.576, 3.733, 17.966], [4.674, 10.78, 16.287], [0.272, 6.998, 18.04], [4.203, 8.304, 20.045], [7.244, 2.861, 14.981], [5.882, 5.99, 20.769], [6.122, 4.079, 17.448], [1.031, 4.597, 19.171], [1.525, 8.523, 19.84], [9.531, 6.31, 20.689], [7.985, 10.412, 13.137], [0.836, 1.725, 19.092], [7.447, 7.778, 12.977], [9.56, 5.961, 14.453], [7.213, 10.23, 17.515], [1.85, 4.279, 15.613], [9.739, 1.742, 16.856], [3.584, 6.742, 14.802]]}, "run_times": ["melt and quench of 2 cells with the learned potential PET-MAD, 64 runs (161 atoms): 2,412 to 5,776 s each on 4 vCPUs (AMD EPYC, Intel Xeon).", "r²SCAN relaxation, 127 runs (161 atoms): 145 to 1,361 s each on 16 vCPUs (AMD EPYC, Intel Xeon).", "HSE06 single point, 4 runs (161 atoms): 415 to 1,049 s each on 16 vCPUs (AMD EPYC, Intel Xeon)."]}